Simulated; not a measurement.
{"material": "amorphous Ga₂₀S₄₄Se₃₆", "nominal_atomic_percent": {"Ga": 20.0, "S": 44.0, "Se": 36.0}, "how_its_cells_were_made": "A learned potential (a NEP) cooled 6 melts of about 100 atoms (starting temperature 1200 K) at 0.7 K/ps, under 0.3 GPa, and another, PET-MAD, annealed them. VASP, in r²SCAN+rVV10 without spin, then relaxed each glass's atoms and volume at 0 K. The melts were cooled under a load, which was chosen to bring six trial glasses near their measured densities. So fast a quench leaves more disorder than a real glass has, and the composition may really crystallise or unmix.", "cell": "Number 6 of 6. One cell's values scatter about the glass's.", "atoms_in_the_cell": {"Ga": 20, "S": 44, "Se": 36}, "structure": {"method": "A learned potential's quench, last relaxed in r²SCAN+rVV10 by our DFT code.", "cubic_cell_side_angstrom": 13.844, "positions_angstrom": {"Ga": [[6.61, 0.71, 0.4], [4.81, 4.72, 6.59], [10.3, 7.43, 7.59], [2.76, 3.16, 12.73], [12.89, 11.96, 4.0], [9.62, 10.52, 4.95], [1.85, 3.48, 6.02], [6.9, 4.63, 3.57], [4.69, 1.29, 5.54], [2.81, 0.22, 8.24], [8.61, 0.74, 11.29], [1.29, 0.65, 11.26], [12.67, 9.66, 6.67], [8.4, 9.12, 10.6], [9.32, 10.9, 7.94], [1.86, 3.85, 9.42], [5.05, 0.16, 11.35], [11.27, 13.13, 7.02], [6.89, 6.88, 12.25], [10.1, 5.81, 11.19]], "S": [[4.43, 4.33, 11.76], [12.31, 4.84, 8.54], [8.26, 10.31, 3.17], [9.35, 6.66, 3.06], [3.82, 4.85, 9.84], [10.28, 6.12, 13.46], [5.68, 2.7, 6.99], [5.51, 6.58, 0.23], [6.1, 8.49, 10.76], [12.36, 7.46, 6.82], [5.8, 11.96, 12.3], [12.85, 13.59, 5.55], [6.54, 10.38, 4.33], [3.38, 2.87, 4.26], [10.91, 0.92, 8.58], [1.77, 0.71, 2.51], [0.46, 6.38, 3.65], [3.56, 10.14, 9.76], [3.99, 9.2, 1.6], [1.53, 2.22, 7.92], [13.64, 1.24, 2.22], [9.55, 5.23, 7.23], [4.61, 8.47, 9.27], [1.22, 11.29, 3.71], [10.43, 1.75, 12.19], [0.92, 2.96, 11.35], [0.95, 10.43, 6.79], [8.11, 3.1, 4.74], [5.84, 8.44, 1.09], [6.66, 1.64, 12.16], [2.7, 5.37, 6.92], [13.46, 1.59, 0.24], [5.99, 2.29, 1.88], [10.51, 5.32, 4.11], [10.19, 7.79, 9.89], [2.37, 4.02, 0.93], [0.05, 4.39, 3.31], [11.78, 10.0, 4.54], [7.52, 6.77, 4.03], [9.18, 12.43, 6.2], [9.85, 3.43, 3.62], [6.28, 6.3, 7.41], [0.35, 5.66, 8.99], [8.12, 11.16, 9.78]], "Se": [[5.45, 12.36, 0.54], [13.73, 13.43, 13.03], [2.16, 6.15, 0.35], [13.02, 7.57, 2.35], [8.48, 8.58, 12.91], [10.87, 10.56, 1.12], [13.71, 6.6, 0.21], [1.14, 12.97, 9.53], [5.24, 12.04, 3.7], [8.69, 0.9, 8.91], [7.06, 4.1, 1.17], [7.8, 5.0, 11.05], [3.2, 8.01, 3.26], [3.01, 13.54, 5.95], [7.68, 4.8, 8.17], [2.0, 8.48, 6.66], [6.38, 0.2, 4.12], [11.69, 11.05, 8.39], [4.49, 4.83, 4.07], [11.41, 4.33, 0.31], [2.23, 9.63, 11.44], [13.45, 3.49, 5.27], [0.21, 8.95, 10.47], [11.7, 12.58, 1.96], [3.19, 0.72, 12.83], [8.53, 13.14, 0.77], [11.95, 12.28, 11.87], [9.9, 2.5, 0.37], [8.62, 12.37, 12.46], [5.05, 0.05, 9.06], [1.82, 12.4, 1.93], [0.08, 6.67, 10.99], [11.46, 3.98, 10.36], [8.66, 8.95, 6.66], [3.93, 8.83, 5.42], [12.21, 10.28, 13.0]]}}, "density": {"method": "The volume that VASP's r²SCAN+rVV10 gave after the learned potential's quench.", "known_error": "It was about 4% under the measured density in 32 chalcogenide glasses and films.", "g_per_cm3": 3.54}, "thermal_conductivity": {"method": "Calculated by the harmonic theory of Allen and Feldman, in r²SCAN+rVV10 without spin, by our plane-wave PAW DFT code. That relaxed the cell's atoms again at its volume, to 0.003 eV/Å, and found its force constants by perturbation theory, at 420 eV and Γ. They were interpolated to 4×4×4 wavevectors. The long-ranged forces of the Born charges are left out in this cell, where the filled and empty levels at that k-point, which may be a defect's, lie within 0.5 eV, and the levels there are smeared by 0.05 eV. A mode's diffusivity sums its couplings to the others by the heat flux, and we gave that sum's delta function a Gaussian's standard deviation of 0.5 meV, which is four spacings of the lower half of the modes. The modes have Bose–Einstein statistics, and the structure is frozen at every temperature. Anharmonicity, the long free paths of sound waves, any electrons' heat and a film's interfaces are left out.", "known_error": "It usually reads low, and it failed its check on changes. For about 35 chalcogenide glasses and films at room temperature, it gave a median of about 0.75 of the measured value, and 0.6 to 1.15 for eight in ten. Most bulk selenides read about 0.7, as did Ge₂Sb₂Te₅, the best-measured film, while one laboratory's films and two Te-rich glasses mostly read high. It followed the changes among bulk Ge–Ga–Se glasses, but among like tellurides it did worse than assuming none. Other temperatures are unchecked, and many such glasses soften or crystallise below 600 K.", "at_300_k_w_per_m_k": 0.156, "along_x_y_and_z_at_300_k_w_per_m_k": [0.161, 0.128, 0.18], "by_temperature_w_per_m_k": {"100 K": 0.14, "150 K": 0.149, "200 K": 0.153, "250 K": 0.155, "300 K": 0.156, "400 K": 0.158, "500 K": 0.158, "600 K": 0.158}}, "run_times": ["r²SCAN+rVV10 relaxation, perturbation theory and Allen–Feldman sums in our DFT code (100 atoms): 2,492 s on 16 vCPUs (AMD EPYC)."]}